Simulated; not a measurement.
{"material": "amorphous SiO₂/largely crystalline HfO₂ with an oxide layer of 75% Ac and 25% Sr", "family": "dipole layers between amorphous silica and largely crystalline hafnia", "design": {"dopant": "Ac", "codopant": "Sr", "share": 25}, "added_cations_1e14_per_cm2": {"Ac": 5.44, "Sr": 1.81}, "method": "Learned potentials made this structure. NEP89 quenched the two films, and PET-MAD relaxed them, and then, with every mass set to 25 u, melted the middle of the stack at 5000 K, held it at 3200 K for 4.5 ps, cooled it to 1400 K in 9 ps and then to 100 K, and relaxed it. r²SCAN at 500 eV (PAW, Γ point, dipole correction) then relaxed it for up to 12 steps, towards 0.12 eV/Å. Atoms tagged 0 stayed where the potentials put them, and those tagged 2 moved as one body. The undoped stacks' and crystalline oxides' values were calculated beforehand in the DFT code, with the same PAW files. A threshold shift is the vacuum step of a blank, which is the same stack with a layer of HfO₂, less this stack's.", "check_against_measurements": "This method missed its check: for six elements, differences between mean shifts were 0.32 V off, where 0.25 was allowed and predicting no change gives 0.44. That supports a large change's direction, and not its size. The other quantities are unchecked. No measured shift was compared for Ac. Measured with Sr alone, in other stacks: the most negative of five caps of unknown dose (Kirsch et al., Applied Physics Letters, 2008), whose shifts were 0.25 to 0.6 V in size (Sivasubramani et al., VLSI Symposium 2007).", "limits": "There is no silicon channel, gate metal or fixed charge, and the layer was put at the interface by hand. The potentials have no explicit long-range electrostatics. PET-MAD's energies favour large dipoles more than r²SCAN's do, so it probably exaggerates differences between layers. The slab's free faces can set its gap. The melt's height is fixed by an assumed volume for each oxide, which the added thickness mostly repeats.", "note": "This is one small glass. Its step scatters from glass to glass by 0.6 to 1.2 V, depending on the layer, so only the mean of many is a prediction. A state's shares are as the DFT code divides it among the atoms, and another division would give other shares.", "zero_of_the_shifts": "The blank only adds HfO₂ to HfO₂, which should shift nothing, yet its vacuum step lies 0.26 ± 0.05 V from that of the stack with no layer, for an unknown cause. So the zero of these shifts is unsure by about that much, and those from the blank were mostly more negative than the measured ones.", "threshold_shift_of_all_cells_V": {"mean": -0.721, "standard_error": 0.079, "cells": 128, "mean_from_the_stack_with_no_layer": -0.456}, "r2SCAN": {"vacuum_step_hafnia_less_silica_eV": -1.972, "slab_gap_eV": 4.187, "highest_filled_state_shares": {"O": 0.94, "Si": 0.03, "Hf": 0.01, "Ac": 0.02, "Sr": 0.0}, "lowest_empty_state_shares": {"O": 0.4, "Si": 0.0, "Hf": 0.6, "Ac": 0.0, "Sr": 0.0}, "threshold_shift_V": 0.312, "largest_force_left_eV_per_angstrom": 0.402, "dopants": {"Ac": {"effective_coordination_number": 5.09, "oxygen_bond_angstrom": 2.506, "share_of_its_oxygens_on_Si": 0.48, "share_of_its_oxygens_on_Hf": 0.55}, "Sr": {"effective_coordination_number": 5.23, "oxygen_bond_angstrom": 2.515, "share_of_its_oxygens_on_Si": 0.56, "share_of_its_oxygens_on_Hf": 0.44}}, "Si_O_Si_bridges": 41, "oxygens_on_one_Si": 14, "O_O_bonds": 0}, "structure_from_the_learned_potentials": {"cell_angstrom": [10.5, 10.5, 30.0], "elements": "O O O O O O Si O O O O Si O Si O O O O O O Si Si O O O Si O O Si Si O O Si O O O Si Si O O O Si O Si O Si O O O O O Si Si Si O O Si Si O Si O Si O Si O O O Si O O O Si O Hf Hf O O Hf O Hf Hf O O Hf O O Hf O O O O O Hf Hf Hf O O O O O O Hf O Hf O O O Hf O Hf O Hf Hf Hf O O Hf O O O O O O Hf O O O O O O O O Hf O O O Hf Hf O O Hf Hf O O O O O Ac O Ac O Ac Sr O O Ac Sr O O O Ac Ac O", "tags": "0111001010010010101010111001010000101100101101000110011100100100110111011222112211222222211111112221222212221112211111212111122211211221212221111111111111111111111", "positions_angstrom": [[5.513, 0.102, 5.684], [9.525, 0.93, 10.064], [9.835, 7.411, 12.388], [6.456, 6.967, 10.414], [1.048, 9.253, 6.448], [4.401, 6.578, 8.573], [4.346, 3.66, 9.839], [0.268, 1.223, 5.643], [6.22, 1.633, 13.12], [9.171, 1.807, 7.629], [7.974, 6.078, 5.515], [9.988, 5.573, 15.22], [6.774, 4.021, 6.494], [9.333, 6.546, 8.257], [7.572, 3.57, 12.007], [2.059, 8.61, 8.762], [9.916, 8.95, 10.262], [5.366, 3.629, 8.575], [9.579, 6.474, 9.898], [2.837, 3.448, 9.135], [5.305, 7.566, 9.496], [8.251, 4.642, 6.294], [8.455, 6.036, 14.878], [5.315, 4.218, 13.029], [0.151, 5.084, 13.769], [6.03, 10.327, 8.698], [4.247, 4.987, 6.53], [6.339, 0.139, 10.201], [10.263, 1.562, 8.782], [2.57, 8.529, 10.271], [8.074, 7.434, 7.702], [4.642, 2.486, 6.276], [9.298, 1.867, 6.009], [9.106, 3.44, 5.572], [0.249, 0.066, 12.205], [2.879, 0.58, 6.183], [6.092, 2.963, 12.23], [1.088, 4.008, 12.983], [4.71, 0.629, 8.158], [7.489, 8.835, 5.588], [2.486, 0.335, 13.407], [4.408, 0.924, 6.568], [1.529, 7.473, 10.977], [1.827, 0.554, 11.974], [7.22, 0.104, 7.645], [4.985, 7.238, 14.041], [5.75, 8.758, 8.461], [9.016, 5.047, 7.683], [2.831, 7.26, 6.627], [0.631, 2.588, 13.534], [2.47, 9.964, 10.968], [1.318, 0.357, 6.564], [1.547, 7.996, 7.354], [1.58, 3.213, 10.21], [3.964, 4.898, 10.903], [1.974, 1.926, 11.132], [7.268, 7.373, 6.269], [4.265, 6.544, 6.951], [8.268, 10.192, 12.146], [5.257, 3.793, 6.962], [1.049, 0.831, 8.101], [3.941, 4.944, 12.538], [5.643, 7.14, 6.308], [7.098, 10.354, 6.033], [5.093, 2.67, 10.93], [4.146, 8.204, 10.517], [0.276, 7.023, 7.637], [9.499, 10.237, 11.14], [3.932, 6.478, 13.042], [0.295, 3.001, 9.293], [8.124, 0.929, 5.371], [10.394, 7.533, 10.898], [2.284, 2.246, 20.326], [0.336, 1.947, 24.198], [0.337, 7.202, 24.196], [5.589, 3.1, 24.62], [5.621, 1.891, 19.934], [7.305, 0.852, 20.498], [9.09, 8.351, 24.621], [9.087, 9.786, 23.092], [0.284, 1.056, 20.28], [9.107, 10.081, 20.978], [2.082, 8.349, 24.622], [7.336, 7.203, 24.201], [7.336, 0.697, 22.612], [3.836, 0.697, 22.61], [2.087, 4.536, 23.1], [5.587, 8.351, 24.629], [9.087, 5.909, 24.57], [3.7, 7.762, 19.945], [4.933, 8.402, 17.434], [0.522, 7.691, 19.678], [4.561, 9.776, 16.018], [9.252, 8.741, 19.434], [5.396, 8.76, 19.348], [8.717, 6.994, 20.246], [7.34, 3.424, 22.805], [3.837, 5.948, 22.614], [0.34, 5.94, 22.617], [4.772, 1.214, 16.072], [0.338, 3.414, 22.807], [3.836, 7.199, 24.201], [5.584, 0.659, 24.566], [2.086, 9.784, 23.091], [5.596, 4.744, 20.997], [0.336, 8.664, 22.798], [2.089, 5.907, 24.571], [5.588, 4.54, 23.095], [0.082, 10.22, 18.822], [3.764, 0.871, 20.548], [0.304, 4.836, 18.812], [5.586, 9.788, 23.097], [9.09, 4.538, 23.098], [7.374, 5.473, 20.344], [7.627, 4.525, 18.532], [9.118, 4.62, 21.01], [2.011, 3.666, 18.906], [5.523, 9.995, 21.01], [2.085, 3.096, 24.628], [7.291, 9.888, 19.024], [3.837, 3.422, 22.81], [2.928, 2.879, 17.366], [2.078, 5.068, 20.827], [3.982, 5.868, 20.444], [5.278, 6.376, 15.355], [9.086, 0.657, 24.565], [3.838, 8.671, 22.812], [0.336, 0.69, 22.613], [8.847, 1.987, 20.004], [0.423, 2.303, 18.581], [7.336, 5.95, 22.617], [9.827, 4.301, 16.288], [8.322, 10.346, 16.716], [9.087, 3.099, 24.625], [5.585, 5.909, 24.569], [3.82, 4.757, 18.839], [7.337, 1.953, 24.194], [0.129, 5.914, 20.486], [7.336, 8.671, 22.81], [2.085, 0.654, 24.563], [3.836, 1.949, 24.196], [9.269, 3.351, 17.998], [2.045, 10.22, 20.836], [8.879, 8.516, 17.471], [6.162, 6.888, 19.441], [8.121, 1.861, 17.171], [1.084, 4.296, 11.357], [5.828, 9.924, 12.261], [4.01, 10.376, 18.838], [5.288, 2.834, 17.72], [4.363, 8.737, 14.298], [7.09, 6.916, 16.673], [2.455, 1.97, 15.185], [6.356, 7.596, 13.253], [9.643, 10.406, 15.278], [0.795, 8.868, 14.417], [8.841, 1.732, 13.512], [2.494, 9.718, 16.126], [6.752, 9.575, 15.868], [0.373, 6.86, 15.675], [7.796, 6.035, 12.194], [2.101, 8.883, 18.379], [2.71, 4.183, 13.325]]}, "structure_after_r2SCAN": {"cell_angstrom": [10.5, 10.5, 30.0], "elements": "O O O O O O Si O O O O Si O Si O O O O O O Si Si O O O Si O O Si Si O O Si O O O Si Si O O O Si O Si O Si O O O O O Si Si Si O O Si Si O Si O Si O Si O O O Si O O O Si O Hf Hf O O Hf O Hf Hf O O Hf O O Hf O O O O O Hf Hf Hf O O O O O O Hf O Hf O O O Hf O Hf O Hf Hf Hf O O Hf O O O O O O Hf O O O O O O O O Hf O O O Hf Hf O O Hf Hf O O O O O Ac O Ac O Ac Sr O O Ac Sr O O O Ac Ac O", "tags": "0111001010010010101010111001010000101100101101000110011100100100110111011222112211222222211111112221222212221112211111212111122211211221212221111111111111111111111", "positions_angstrom": [[5.513, 0.102, 5.684], [9.533, 0.961, 10.08], [9.697, 7.472, 12.326], [6.414, 7.138, 10.5], [1.048, 9.253, 6.448], [4.401, 6.578, 8.573], [4.327, 3.614, 9.811], [0.268, 1.223, 5.643], [6.166, 1.516, 13.005], [9.171, 1.807, 7.629], [7.974, 6.078, 5.515], [9.926, 5.618, 14.989], [6.774, 4.021, 6.494], [9.333, 6.546, 8.257], [7.423, 3.495, 11.822], [2.059, 8.61, 8.762], [9.969, 8.964, 10.172], [5.366, 3.629, 8.575], [9.563, 6.468, 9.886], [2.837, 3.448, 9.135], [5.259, 7.603, 9.504], [8.251, 4.642, 6.294], [8.349, 5.852, 14.59], [5.263, 4.085, 13.036], [0.305, 5.318, 13.608], [6.03, 10.327, 8.698], [4.247, 4.987, 6.53], [6.339, 0.121, 10.207], [10.263, 1.562, 8.782], [2.538, 8.559, 10.288], [8.074, 7.434, 7.702], [4.642, 2.486, 6.276], [9.298, 1.867, 6.009], [9.106, 3.44, 5.572], [0.353, 0.064, 12.142], [2.879, 0.58, 6.183], [5.976, 2.841, 12.143], [1.059, 4.113, 12.822], [4.71, 0.629, 8.158], [7.489, 8.835, 5.588], [2.613, 0.582, 13.375], [4.408, 0.924, 6.568], [1.483, 7.529, 11.016], [1.925, 0.629, 11.946], [7.22, 0.104, 7.645], [4.674, 7.118, 14.089], [5.75, 8.758, 8.461], [9.016, 5.047, 7.683], [2.831, 7.26, 6.627], [0.374, 2.758, 13.282], [2.535, 10.016, 10.946], [1.318, 0.357, 6.564], [1.547, 7.996, 7.354], [1.553, 3.258, 10.145], [4.055, 4.875, 10.852], [1.919, 1.978, 11.068], [7.268, 7.373, 6.269], [4.265, 6.544, 6.951], [8.388, 10.105, 12.132], [5.257, 3.793, 6.962], [1.049, 0.831, 8.101], [3.914, 4.818, 12.479], [5.643, 7.14, 6.308], [7.098, 10.354, 6.033], [4.959, 2.559, 10.883], [4.095, 8.183, 10.523], [0.276, 7.023, 7.637], [9.585, 10.225, 11.099], [3.831, 6.343, 12.956], [0.269, 3.027, 9.233], [8.124, 0.929, 5.371], [10.351, 7.541, 10.874], [1.99, 2.864, 19.829], [-0.065, 2.611, 23.689], [-0.065, 7.866, 23.687], [5.188, 3.764, 24.111], [5.24, 2.546, 19.363], [6.882, 1.511, 19.941], [8.689, 9.015, 24.112], [8.686, 10.45, 22.583], [-0.016, 1.548, 19.82], [8.711, 10.694, 20.479], [1.68, 9.013, 24.113], [6.935, 7.867, 23.692], [6.935, 1.361, 22.103], [3.434, 1.361, 22.101], [1.685, 5.2, 22.59], [5.186, 9.015, 24.12], [8.686, 6.573, 24.061], [3.507, 8.313, 19.487], [4.643, 9.111, 16.864], [0.114, 8.218, 19.185], [4.106, 10.291, 15.349], [8.866, 9.313, 18.957], [5.119, 9.386, 18.747], [8.372, 7.608, 19.896], [6.939, 4.088, 22.296], [3.435, 6.612, 22.105], [-0.062, 6.604, 22.108], [4.151, 1.711, 15.715], [-0.063, 4.078, 22.298], [3.435, 7.863, 23.692], [5.182, 1.323, 24.057], [1.684, 10.448, 22.582], [5.221, 5.438, 20.488], [-0.065, 9.328, 22.289], [1.688, 6.571, 24.062], [5.187, 5.204, 22.586], [-0.267, 10.719, 18.364], [3.514, 1.558, 20.005], [-0.142, 5.331, 18.39], [5.185, 10.452, 22.588], [8.689, 5.202, 22.59], [6.998, 6.112, 19.766], [7.361, 5.184, 17.948], [8.682, 5.208, 20.522], [1.59, 4.246, 18.401], [5.212, 10.626, 20.495], [1.683, 3.76, 24.119], [6.957, 10.563, 18.461], [3.436, 4.086, 22.301], [2.407, 3.579, 16.772], [1.669, 5.663, 20.365], [3.55, 6.418, 19.954], [4.823, 6.244, 15.457], [8.684, 1.321, 24.056], [3.436, 9.335, 22.303], [-0.065, 1.354, 22.104], [8.475, 2.606, 19.485], [0.118, 2.752, 18.149], [6.934, 6.614, 22.108], [9.896, 4.295, 15.945], [7.83, 10.855, 16.253], [8.686, 3.763, 24.116], [5.183, 6.573, 24.06], [3.376, 5.354, 18.336], [6.936, 2.617, 23.685], [-0.292, 6.478, 19.999], [6.934, 9.335, 22.301], [1.684, 1.318, 24.054], [3.434, 2.613, 23.686], [8.874, 3.719, 17.633], [1.646, 10.842, 20.382], [8.411, 9.022, 17.023], [6.008, 7.565, 18.748], [7.73, 2.358, 16.682], [1.099, 4.425, 11.205], [5.953, 9.697, 12.268], [3.619, 10.916, 18.438], [4.732, 3.792, 16.685], [4.038, 8.616, 14.075], [6.981, 7.233, 16.166], [1.479, 1.968, 15.309], [6.229, 7.367, 13.612], [9.421, 10.848, 15.083], [0.4, 8.974, 14.241], [8.697, 1.858, 13.195], [2.092, 10.024, 15.772], [6.379, 10.201, 15.138], [0.002, 7.027, 15.562], [7.691, 5.913, 12.134], [1.811, 9.369, 18.044], [2.667, 4.05, 13.185]]}, "run_times": ["melt and quench of 2 cells with the learned potential PET-MAD, 64 runs (163 atoms): 2,123 to 6,211 s each on 4 vCPUs (AMD EPYC, Intel Xeon).", "r²SCAN relaxation, 128 runs (163 atoms): 343 to 2,501 s each on 16 vCPUs (AMD EPYC, Intel Xeon).", "HSE06 single point, 4 runs (163 atoms): 776 to 2,224 s each on 16 vCPUs (AMD EPYC, Intel Xeon)."]}